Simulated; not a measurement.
{"formula": "C8H7CdFO6", "space_group": "P-1", "property": "one free layer's structure and bands, and the energy to peel it off the crystal", "method": {"name": "r²SCAN+rVV10, with HSE06 for the gap that is marked so", "program": "dft", "known_error": "In our tests its exfoliation energies lay within the wide scatter of measurements for three crystals and 35% under the one measurement for a fourth, the gaps of 11 monolayers were on average a fifth narrower than tunnelling spectra give on a substrate (which itself narrows them), and the ionisation energies of three dichalcogenides were within 0.15 eV of the usual values on a substrate, so that with the narrow gaps their affinities came out 0.4 to 0.6 eV too large, while wide-gap BN's ionisation energy was 1.5 eV too small. Those tests were all without HSE06."}, "notes": ["The layers touch through hydrogen atoms and may be held by hydrogen bonds, which hold none of the crystals in our tests.", "Here k is in the reciprocal vectors of the layer's cell.", "The layer's values leave out spin–orbit coupling.", "The shortest contact between the crystal's layers is H–H.", "The layer was relaxed with about 14 Å of vacuum between its images, keeping its symmetry, and wasn't tested for distortions or unstable vibrations. Its cell is converged to about 0.3% by its stress, with any steps made between relaxations in fixed cells.", "The space group and the ground state are the bulk crystal's, as are the sizes of the errors in the later notes, though their warnings about the method hold for the layer too.", "The remaining notes are on the crystal's structure and ground state.", "The gap in r²SCAN+rVV10 is typically 20 to 30% too narrow, by our tests."], "caution": "Some of these results are doubtful; see the notes after them.", "structure": {"free_layer": {"layer_group_in_its_standard_setting": "p-1", "cell": {"a": 6.731, "b": 7.259, "gamma": 115.74}, "columns": ["element", "x", "y", "height_Å"], "atoms": [["Cd", 0.7502, 0.723, -0.591], ["Cd", 0.2498, 0.277, 0.591], ["H", 0.4862, 0.7176, -6.059], ["H", 0.5327, 0.0779, -5.818], ["H", 0.4252, 0.186, -3.701], ["H", 0.7121, 0.9754, -2.718], ["H", 0.8274, 0.4545, -2.204], ["H", 0.5747, 0.3648, -1.939], ["H", 0.9099, 0.123, -1.876], ["H", 0.0901, 0.877, 1.876], ["H", 0.4253, 0.6352, 1.939], ["H", 0.1726, 0.5455, 2.204], ["H", 0.2879, 0.0246, 2.718], ["H", 0.5748, 0.8141, 3.701], ["H", 0.4673, 0.9221, 5.818], ["H", 0.5138, 0.2824, 6.059], ["C", 0.4419, 0.771, -5.148], ["C", 0.4676, 0.9704, -5.001], ["C", 0.3573, 0.6375, -4.086], ["C", 0.4092, 0.0321, -3.809], ["C", 0.3005, 0.6941, -2.871], ["C", 0.326, 0.8955, -2.744], ["C", 0.224, 0.5377, -1.765], ["C", 0.2554, 0.9634, -1.488], ["C", 0.7446, 0.0367, 1.488], ["C", 0.776, 0.4623, 1.765], ["C", 0.674, 0.1045, 2.744], ["C", 0.6995, 0.3059, 2.871], ["C", 0.5908, 0.9679, 3.809], ["C", 0.6427, 0.3625, 4.086], ["C", 0.5324, 0.0296, 5.001], ["C", 0.5581, 0.229, 5.148], ["O", 0.7012, 0.489, -2.239], ["O", 0.8301, 0.9794, -2.153], ["O", 0.0383, 0.391, -1.869], ["O", 0.3376, 0.1541, -1.267], ["O", 0.36, 0.5595, -0.834], ["O", 0.1194, 0.8298, -0.739], ["O", 0.8807, 0.1702, 0.739], ["O", 0.64, 0.4405, 0.834], ["O", 0.6624, 0.8459, 1.267], ["O", 0.9617, 0.609, 1.869], ["O", 0.1699, 0.0206, 2.153], ["O", 0.2988, 0.511, 2.239], ["F", 0.3309, 0.4442, -4.237], ["F", 0.6691, 0.5558, 4.237]], "relaxed_in": "r²SCAN+rVV10"}, "bulk_crystal": {"cell": {"a": 6.788, "b": 7.224, "c": 10.756, "alpha": 103.43, "beta": 94.27, "gamma": 115.89}, "sites": [["Cd", "2i", 0.2407, 0.1957, 0.4473], ["H", "2i", 0.0242, 0.7642, 0.3223], ["H", "2i", 0.1126, 0.3477, 0.2482], ["H", "2i", 0.1713, 0.6873, 0.0691], ["H", "2i", 0.2024, 0.4858, 0.8573], ["H", "2i", 0.2188, 0.0581, 0.1008], ["H", "2i", 0.2698, 0.8425, 0.299], ["H", "2i", 0.3583, 0.5192, 0.306], ["C", "2i", 0.2004, 0.7578, 0.9895], ["C", "2i", 0.2161, 0.6442, 0.8706], ["C", "2i", 0.2272, 0.9648, 0.0086], ["C", "2i", 0.2584, 0.7362, 0.7684], ["C", "2i", 0.2702, 0.0537, 0.9065], ["C", "2i", 0.2857, 0.9453, 0.7859], ["C", "2i", 0.2908, 0.616, 0.6448], ["C", "2i", 0.3221, 0.0534, 0.6799], ["O", "2i", 0.1568, 0.9831, 0.5878], ["O", "2i", 0.1432, 0.8747, 0.2945], ["O", "2i", 0.2025, 0.4128, 0.6194], ["O", "2i", 0.2554, 0.3647, 0.2863], ["O", "2i", 0.4053, 0.721, 0.5754], ["O", "2i", 0.5077, 0.2105, 0.6902], ["F", "2i", 0.2974, 0.2546, 0.9249]], "relaxed_in": "r²SCAN+rVV10", "starting_structure": "a measured one from the Crystallography Open Database"}}, "values": {"exfoliation_energy_meV_per_Å2": 20.3, "exfoliation_energy_meV_per_atom": 19, "layer_band_gap_eV": 3.98, "layer_gap_is_direct": null, "layer_least_direct_gap_eV": 4.01, "layer_least_direct_gap_at": "a point near k = (0.17, −0.33)", "layer_band_gap_hse06_eV": 4.99, "layer_ionisation_energy_eV": 5.89, "layer_electron_affinity_eV": 1.91, "layer_magnetic_order": "none", "layer_thickness_between_outermost_nuclei_Å": 12.12, "layer_strain_when_freed_percent": {"least": -0.9, "greatest": 0.6}, "layer_spacing_in_the_crystal_Å": 10.25, "shortest_contact_between_layers_Å": 2.37}, "ground_state": {"method": "r²SCAN+rVV10", "program": "dft", "energy_above_hull_meV_per_atom": 173, "magnetic_order": "none"}, "notes_on_the_results": {"notes": ["The layer's gap comes out indirect, with its valence top at Γ and its conduction bottom at a point near k = (0.39, 0.2), but by under 0.1 eV, too little for the method to settle.", "In HSE06, by the DFT code, at the same positions and without spin–orbit coupling, the layer's gap is 4.99 eV, direct or nearly so. The crystal's gap in HSE06 is 4.63 eV."]}, "run_times": {"this_property": ["r²SCAN+rVV10 single point, 9 runs (46 atoms): from 10 s (48 k-points) to 18 s (16 k-points, cell with vacuum) on 16 vCPUs (AMD EPYC), summing to 2.1 min.", "r²SCAN+rVV10 relaxation in a fixed cell, 7 runs (46 atoms): from 31 s (48 k-points, 7 steps) to 49 s (16 k-points, cell with vacuum, 11 steps) on 16 vCPUs (AMD EPYC), summing to 4.6 min.", "r²SCAN+rVV10 single point with band energies, 2 runs (46 atoms, 16 k-points, cell with vacuum): 37 s (bands at 44 k-points) and 43 s (bands at 68 k-points) on 16 vCPUs (AMD EPYC).", "HSE06 single point with band energies (46 atoms, 9 k-points, bands at 3 k-points, cell with vacuum): 42 s on 32 vCPUs (AMD EPYC).", "HSE06 single point with band energies (46 atoms, 18 k-points, bands at 3 k-points): 28 s on 16 vCPUs (AMD EPYC).", "Together these used 2.7 vCPU-hours."]}}